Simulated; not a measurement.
{"step": "Ru(OH)* + H* → Ru* + H2O*", "face": "Ru(0001)", "about": "Part of a network of reactions for the thermal atomic layer deposition of Ru on itself. The slab was cut from the crystal at rev-vdW-DF2's lattice (a = 2.711, c = 4.276 Å), and is 6.4 Å thick, with its lowest 50% of atoms held. In rev-vdW-DF2's tests of this slab with Cl, CO and an adatom, a finer k-mesh than the energies' moved an energy of adsorption by up to 0.01 eV (0.5%), a wider cell (where the site was the same) by 0.01 eV (0.6%), and more held layers by 0.07 eV (3.3%), where the percentages are of those energies' mean size.", "method": "Plane-wave PAW DFT in our DFT code. rev-vdW-DF2 made the structures and vibrations, from starts that learned potentials proposed, and r²SCAN+rVV10, optB88-vdW and RPBE are single points on those structures. optB88-vdW is close kin to rev-vdW-DF2, so their agreement shows little, and RPBE has no dispersion, so it binds large fragments too weakly. A star marks what is adsorbed. Each fragment is alone in its cell on a clean face, where a film that grows is crowded and rough. Energies are electronic, with no zero-point energy unless they say so. The slab is Ru64, with its lowest 32 atoms held, in a cell of 1.02 nm² by 22.5 Å, with a dipole correction. Its k-mesh is 2×2 shifted for structures and 3×3 shifted for energies, which are extrapolated from a Gaussian smearing of 0.2 eV. Each energy had a search for lower electronic states. rev-vdW-DF2's also tested for a magnet, and the other methods have spin only where it found one. Wavenumbers are with the slab held still, so by the reduced mass the stretch of a bond to one of its atoms is too low, by up to about half where that atom is much the lighter. Reactants and products are each at their lowest found, and apart, from runs that aren't among those timed here. Atoms count as bonded within 1.22 times the sum of their covalent radii plus 0.1 Å, and hollows of different stacking aren't told apart.", "search": "The learned potential PET-MAD began 18 scans and 40 guesses with the bonds half made, and refined the lowest, which it also tried at 24 other places. Another learned potential climbed from 32 copies of the lowest tops. DFT tried 3 of the lowest paths, and a lower one may exist. Moves between sites and conformers are taken to be faster than the step. One calculator jumped between all these structures, which is the likely cause of any warning on its trajectory's energy.", "known_errors": ["Against 15 barriers of small molecules on Ru, Rh, Ir and NiAl, derived from measurements (three are those of functionals that match molecular beams, one of them RPBE), the mean absolute error was 0.41 eV (46% of the mean size) in rev-vdW-DF2, 0.50 (55%) in r²SCAN+rVV10, 0.35 (39%) in optB88-vdW and 0.16 (18%) in RPBE. On average rev-vdW-DF2 put the 7 from the gas 0.56 eV (77%) too low, the 5 splittings on the surface 0.29 eV (31%) too low and the 3 recombinations 0.28 eV (22%) too high. In rev-vdW-DF2, 29 differences between them of over 0.2 eV (0.87 on average) were 58% off, and 86% had the right sign. So rev-vdW-DF2 missed our pass mark (0.2 eV and 25%, with differences under 50% off and 85% right in sign). RPBE met it. Trends between faces are barely tested. No measured case had a halogen, a precursor or a large ligand, or was on Mo or a silicide.", "In all 26 whole reactions that were checked against tabulated enthalpies (of metal halides, carbonyls and RuO₄), all four methods put the way from the gaseous precursor to the film too far uphill, by a mean 1.6 to 1.9 eV a molecule (47% to 57% of the mean size). Their spread doesn't show this error, and how it's shared among the steps is unknown.", "A random 162 steps were searched again on PET-MAD alone, about three times as hard and from another seed. In rev-vdW-DF2 its top was over 0.1 eV lower (about 14% of a typical barrier) in 24, and that much higher in 11. Only 10 of the lower ones were converged saddles that lead to the products, and those were at most 0.5 eV lower.", "As a test of the program alone, VASP made r²SCAN+rVV10 single points on the same structures for 1099 steps of smaller fragments without spin. Its barriers differed from our DFT code's by a mean 0.004 eV (0.6% of their mean size), and by at most 0.03."], "outcome": "The top is a saddle that was converged on DFT's forces, with a negative curvature along its mode. DFT relaxations from its two sides gave the structures before and after it. Those could stop at 0.05 eV/Å, so either may be a shelf and no true minimum. It's the highest point of a path of several stages, not all of which DFT followed.", "top_above_the_reactants_eV": {"rev-vdW-DF2": 1.5, "r²SCAN+rVV10": 1.59, "optB88-vdW": 1.43, "RPBE": 1.52, "range": "0.16 eV, 11% of their mean size (0.16 eV without RPBE)"}, "reaction_energy_eV": {"rev-vdW-DF2": 0.85, "r²SCAN+rVV10": 0.9, "optB88-vdW": 0.82, "RPBE": 0.93, "range": "0.11 eV, 13% of their mean size (0.08 eV without RPBE)", "signs": "agree"}, "rates": {"about": "By transition-state theory, at kT/h over the highest in free energy of the top and the two sides, with no tunnelling, diffusion or count of equivalent paths. Where two fragments meet, a constant is per site, and is to be multiplied by both coverages. The adsorbate's atoms vibrate harmonically on a rigid slab, with imaginary modes and those under 50 cm⁻¹ raised to that, which understates the entropy of what is loosely bound.", "°C": [200, 300, 400], "forward": {"rev-vdW-DF2_zero_point_change_to_the_top_eV": 0.12, "rev-vdW-DF2_prefactor_over_the_top_at_300_°C_per_s": "1.1e+13", "log10_rate_constant_per_s": {"rev-vdW-DF2": [-4.2, -1.1, 1.0], "r²SCAN+rVV10": [-5.1, -1.9, 0.4], "optB88-vdW": [-3.5, -0.6, 1.5], "RPBE": [-4.4, -1.3, 0.9], "range": [1.6, 1.3, 1.1], "range_without_RPBE": [1.6, 1.3, 1.1]}}, "backward": {"rev-vdW-DF2_zero_point_change_to_the_top_eV": -0.03, "rev-vdW-DF2_prefactor_over_the_top_at_300_°C_per_s": "5.1e+12", "log10_rate_constant_per_s": {"rev-vdW-DF2": [6.1, 7.3, 8.1], "r²SCAN+rVV10": [5.7, 7.0, 7.8], "optB88-vdW": [6.5, 7.6, 8.4], "RPBE": [6.8, 7.9, 8.6], "range": [1.1, 0.9, 0.8], "range_without_RPBE": [0.8, 0.6, 0.6]}}}, "in_rev-vdW-DF2": {"apart": {"Ru(OH)*": "Ru to 3 Ru", "H*": "H to 3 Ru", "Ru*": "Ru to 3 Ru", "H2O*": "O to 1 Ru"}, "along_the_path": {"before": {"eV_against_the_top_on_the_structures_mesh": -0.36, "parting_Ru1–O2_Å": 2.25, "forming_O2–H4_Å": 0.98, "bonded": "Ru to 3 Ru"}, "top": {"eV_against_the_top_on_the_structures_mesh": 0.0, "parting_Ru1–O2_Å": 2.62, "forming_O2–H4_Å": 0.98, "bonded": "Ru to 3 Ru"}, "after": {"eV_against_the_top_on_the_structures_mesh": -0.11, "parting_Ru1–O2_Å": 3.27, "forming_O2–H4_Å": 0.98, "bonded": "Ru to 3 Ru; O to 1 Ru"}}, "at_the_top": {"bonds_to_the_slab_Å": {"Ru1–Ru(s)": [2.35, 2.37, 2.43]}, "own_bonds_Å": {"O2–H3": 0.98, "O2–H4": 0.98}, "bader_charge_e": 0.05, "bader_charges_e": {"Ru1": 0.06, "O2": -1.14, "H3": 0.57, "H4": 0.57}, "work_function_eV": {"clean": 5.3, "with_it": 4.57}, "d_band_centre_of_the_bonded_atoms_when_clean_eV": -1.46, "largest_move_of_a_slab_atom_Å": 0.18, "wavenumbers_cm-1": "153i 67 87 113 120 200 221 275 336 1536 3542 3652", "structure_Å": "Ru1 0.00 0.00 1.75; O2 -0.03 2.43 2.73; H3 0.75 3.01 2.85; H4 -0.82 2.99 2.84; Ru(s) 1.49 0.71 0.08; Ru(s) -0.04 -1.81 0.14; Ru(s) -1.52 0.69 0.08"}}, "run_times": ["a search for a fragment's poses with the learned potential PET-MAD (67 atoms): 89 s on 16 vCPUs (AMD EPYC).", "a search for a step's saddles with the learned potential PET-MAD (68 atoms): 898 s on 16 vCPUs (AMD EPYC).", "rev-vdW-DF2 search for a saddle and its ends in our DFT code, with the learned potential PET-MAD choosing the steps, 2 runs (68 atoms): 345 to 446 s each on 16 vCPUs (AMD EPYC).", "rev-vdW-DF2 relaxation of a slab in our DFT code (64 atoms): 29 s on 16 vCPUs (AMD EPYC).", "rev-vdW-DF2 single point on a slab in our DFT code, with a search for lower electronic states, 3 runs (64 to 68 atoms): 16 to 310 s each on 16 vCPUs (AMD EPYC).", "r²SCAN+rVV10 single point on a slab in our DFT code, with a search for lower electronic states, 2 runs (64 to 68 atoms): 111 to 130 s each on 16 vCPUs (AMD EPYC).", "optB88-vdW single point on a slab in our DFT code, with a search for lower electronic states, 2 runs (64 to 68 atoms): 32 to 40 s each on 16 vCPUs (AMD EPYC).", "RPBE single point on a slab in our DFT code, with a search for lower electronic states, 2 runs (64 to 68 atoms): 24 to 27 s each on 16 vCPUs (AMD EPYC).", "searches for saddles and their ends with a learned potential, and not DFT (68 atoms): 13 s on one shared H100.", "rev-vdW-DF2 force constants of an adsorbate by finite differences in our DFT code (68 atoms): 245 s on 16 vCPUs (AMD EPYC)."]}